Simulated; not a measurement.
{"formula": "Zn2RhO4", "space_group": "P4_122", "property": "magnetic moments under pressure", "method": {"name": "r²SCAN, from cells of slightly less and more volume with the shape and atoms relaxed, at 0 K", "program": "dft", "known_error": "In our tests of r²SCAN on three strongly magnetic metals, the net moment's fall with pressure was within 12% of the measured one in two of them, but three times too small in YFe₂, and in 29 crystals whose d ln m/d ln V was 1 or more, another meta-GGA found no magnetic order in half, and typically differed by a factor of two in the rest."}, "notes": ["The remaining notes are on the crystal's structure and ground state.", "Without a U, r²SCAN can turn an insulating oxide or halide with moments into a metal.", "r²SCAN can give a metal moments that are too large, or that the real one lacks, and can choose the wrong order."], "caution": "The crystal's structure or ground state is in some doubt; see the notes after the results.", "structure": {"cell": {"a": 5.989, "c": 8.5}, "sites": [["Zn", "4a", 0, 0.2396, 0], ["Zn", "4c", 0.2519, 0.2519, 0.375], ["Rh", "4b", 0.5, 0.2471, 0], ["O", "8d", 0.0164, 0.2633, 0.7575], ["O", "8d", 0.2615, 0.4808, 0.9875]], "relaxed_in": "r²SCAN", "starting_structure": "a calculated one from the Alexandria database"}, "values": {"log_moment_slope_with_log_volume": 0.06, "hydrostatic_bulk_modulus_GPa": 178}, "ground_state": {"method": "r²SCAN", "program": "dft", "energy_above_hull_meV_per_atom": 55, "magnetic_order": "ferromagnetic", "kind_of_order_is_decided_in_this_method": false}, "notes_on_the_results": {"notes": ["With 2% less and more volume (steps of 0.02 in ln V), and the shape and atoms relaxed, in the same magnetic order, the pressure changes by +3.72 and −3.40 GPa, which is a bulk modulus of 178 GPa. Each 1% of volume changes a by 0.34% and c by 0.32%.", "The integral of the spin density's size, which is 0.15 μB per atom, changes by −0.12% when squeezed and by +0.13% when stretched, so d ln m/d ln V is 0.06. The net moment doesn't change.", "The remaining notes are on the crystal's structure and ground state.", "The magnetic order is undecided, since the lowest states are too close to rank with confidence.", "The gap depends on the order: in r²SCAN and on the same k-points, another state, with opposed spins and no net moment, has a gap of 0.34 eV.", "The ground state leaves out spin–orbit coupling, which is strong on Rh, and can change or remove the moments, and with them the order and any gap."]}, "run_times": {"this_property": ["r²SCAN relaxation in a fixed cell, 5 runs (28 atoms, 294 k-points, spin-polarised): from 42 s to 2.1 min (both of those: 2 steps) on 16 vCPUs, summing to 6.7 min."]}}